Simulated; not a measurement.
{"formula": "KTl2AgCl4", "space_group": "Imma", "property": "orbital make-up of the electronic states", "method": {"name": "r²SCAN+rVV10, with Löwdin's projections of the states", "program": "our DFT code", "known_error": "In our tests on 61 crystals, our DFT code and VASP agreed within 0.05 eV on a centre and 1 point on a share nine times in ten, but another choice of orbitals often changes a share by 10 to 60% of itself, and typically moves a centre by 0.1 eV, or by 0.3 for an early metal's d and 0.7 for a metal's p."}, "notes": ["Our DFT code projects the states on free atoms' orbitals, made orthogonal by Löwdin's method, and our own script averages over energy, so counts and shares are approximate.", "A shell's centre is the mean energy of the middle 80% of its filled states, over all its element's atoms, and its marks are the means around their 10% and 90% points. Its count includes its share of the bonds, so a formally empty shell has one too.", "Energies are from the valence-band top, and states are counted down to −12 eV, or −17 for K 3p, Tl 6s, Tl 6p and Cl 3p. A shell may have gaps between its marks, so its centre is a mean and needn't be a level. Weight in a distant band can pull a mark far out, and the centre too.", "The shares of the highest filled and the lowest empty state are means over any states that are degenerate with them. Those within 0.3 eV can differ, since a flatter band nearby can outweigh that state.", "The rest of the states lies in shells that aren't named, such as most elements' outer s, or in no orbital, as between the atoms. Most metals' empty p shells aren't projected on, so their neighbours' counts and shares take in part of that weight.", "These states are calculated without spin–orbit coupling, which would split Tl 6p.", "The remaining notes are on the crystal's structure and ground state.", "r²SCAN+rVV10 puts Cu's and Ag's filled d levels too high, so such a compound's gap is typically 1 to 2 eV too narrow, and can close.", "With spin–orbit coupling a gap in r²SCAN+rVV10 is usually too narrow, so it needn't be nearer the real one than the gap without."], "structure": {"cell": {"a": 8.601, "b": 8.652, "c": 12.155}, "sites": [["K", "4c", 0.25, 0.25, 0.25], ["Tl", "4a", 0, 0, 0], ["Tl", "4d", 0.25, 0.25, 0.75], ["Ag", "4b", 0, 0, 0.5], ["Cl", "8h", 0, 0.0079, 0.2711], ["Cl", "8i", 0.2214, 0.25, 0.4966]], "relaxed_in": "r²SCAN+rVV10", "starting_structure": "a calculated one from the Alexandria database"}, "values": {"filled_shells": {"K 3p": {"electrons_per_atom": 6.0, "centre_eV": -12.2, "lower_mark_eV": -12.3, "upper_mark_eV": -12.1}, "Tl 6s": {"electrons_per_atom": 1.9, "centre_eV": -3.68, "lower_mark_eV": -5.1, "upper_mark_eV": -0.5}, "Tl 6p": {"electrons_per_atom": 0.8, "centre_eV": null, "lower_mark_eV": null, "upper_mark_eV": -1.5}, "Ag 4d": {"electrons_per_atom": 9.9, "centre_eV": -1.75, "lower_mark_eV": -3.1, "upper_mark_eV": -0.5}, "Cl 3p": {"electrons_per_atom": 5.6, "centre_eV": -2.37, "lower_mark_eV": -3.7, "upper_mark_eV": -0.8}}, "shares_within_0.3_eV_of_the_valence_band_top_percent": {"Cl 3p": 51, "Ag 4d": 37, "Tl 6s": 10, "Tl 6p": 1, "the rest": 1}, "shares_within_0.3_eV_of_the_conduction_band_bottom_percent": {"Tl 6p": 70, "Cl 3p": 13, "Tl 6s": 1, "the rest": 15}, "shares_of_the_highest_filled_state_percent": {"Cl 3p": 52, "Ag 4d": 36, "Tl 6s": 10, "the rest": 1}, "shares_of_the_lowest_empty_state_percent": {"Tl 6p": 75, "Cl 3p": 14, "the rest": 11}}, "ground_state": {"method": "r²SCAN+rVV10", "program": "our DFT code", "energy_above_hull_meV_per_atom": 56, "magnetic_order": "none"}, "notes_on_the_results": {"notes": ["Part of Tl 6p lies far down, among the s bands, which pull its lower mark down to −14.6 eV, and can pull its centre too, which comes out at −4.99 eV, so neither is given as a value.", "The highest energy at which K 3p holds most of the states is −12.11 eV, and the next band begins 1.50 eV above that.", "The remaining notes are on the crystal's structure and ground state.", "The crystal's relaxation began in space group C2/c with 16 atoms in the primitive cell, and ended within 0.03 Å of the higher symmetry of space group Imma."]}, "run_times": {"this_property": ["Our DFT code, r²SCAN+rVV10 single point with density of states (16 atoms, 4×4×4 k-mesh, 8×8×8 k-mesh for the density of states): 51 s on 16 vCPUs (Intel Xeon)."]}}